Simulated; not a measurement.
{"material": "amorphous Ge₃₃Se₃₇S₃₀", "family": "infrared chalcogenide glasses", "design": {"base": "Ge", "second": "S", "second_percent": 30, "third": "Se", "third_percent": 37, "fourth": null, "fourth_percent": 0}, "nominal_atomic_percent": {"Ge": 33.0, "S": 30.0, "Se": 37.0}, "method": "One cell of this glass, which learned potentials quenched from the melt and DFT then relaxed. One cell's values scatter about the glass's. The melts were cooled under a load, which was chosen to bring six trial glasses near their measured densities. So fast a quench leaves more disorder than a real glass has, and the composition may really crystallise or unmix. VASP then calculated the cells in r²SCAN+rVV10 at one k-point, without spin. A cell counts as relaxed if no force is over 0.15 eV/Å. A learned potential proposes how the ions follow a strain or a field, and directions in which it slides are pinned. That can leave one cell's modulus a fifth too high. The moduli are Voigt's averages, an upper bound. Neighbours are counted within 0.4 Å of the sum of their covalent radii but not across four-membered rings, and their means are over the atoms. The mean bond length averages each kind of bond's median. The formation energy is from the elements' crystals and molecules, whose runs had their own cutoff and k-meshes, with no correction. The electrons' responses are plain r²SCAN's. The spectrum is of independent electrons on a finer mesh, with the empty bands raised by HSE06's shift. Tauc's line is fitted where α is 100,000 to 400,000 per cm. The index is at 1550 nm, from that spectrum alone. The index leaves out the defects' absorption, below the Tauc gap or under 0.25 eV in r²SCAN. A nearly gapless cell's index can be a fifth from the others'.", "check_against_measurements": {"summary": "Against measurements on chalcogenide films and glasses, this method's mean error, and its root-mean-square error in a change, were: density 3% low and 4% (32 cases, and 1 with no value); Young's modulus 14% low and 20% (32 cases); index 7% high and 11% (18 cases); dielectric constant κ 4% high and 24% (8 cases, and 2 with no value); Tauc gap 22% low and 29% (27 cases). Over amorphous materials of all sorts, they were 1% high and 2% for 50 bond lengths, and 1% high and 13% for 53 coordination numbers. Between like materials the Tauc gap did no better than predicting no change. There were too few cases to judge dielectric constant κ. No formation energy or thermal conductivity was compared.", "properties": {"density": {"bar": "met", "least_change_taken_as_resolved": "10%"}, "Young's modulus": {"bar": "missed, with an error in a change of 20%, against a bar of 13% and 44% for predicting no change", "least_change_taken_as_resolved": "22%"}, "refractive index": {"bar": "missed, with an error in a change of 11%, against a bar of 3.5% and 22% for predicting no change", "least_change_taken_as_resolved": "13%"}, "mean bond length": {"bar": "missed, with an error in a change of 2.7% among films, against a bar of 2% and 22% for predicting no change", "least_change_taken_as_resolved": "4%"}, "mean coordination number": {"bar": "missed, with an error in a change of 13% (15% among films), against a bar of 10% and 69% for predicting no change", "least_change_taken_as_resolved": "17%"}}, "failed": {"Tauc gap, between like materials": "an error in a change of 29%, against a bar of 9% and 24% for predicting no change"}}, "atoms_in_the_cell": {"Ge": 33, "S": 30, "Se": 37}, "density_g_per_cm3": 3.513, "youngs_modulus_gpa": 17.66, "mean_coordination": 2.68, "mean_bond_length_angstrom": 2.316, "formation_energy_ev_per_atom": -0.217, "static_dielectric_constant": 8.66, "refractive_index": 2.33, "tauc_gap_ev": 1.97, "bulk_modulus_gpa": 13.178, "shear_modulus_gpa": 6.917, "electronic_dielectric_constant": 5.426, "hse06_gap_between_levels_at_gamma_ev": 1.302, "failures": [], "structure_from_the_learned_potential": {"cubic_cell_side_angstrom": 14.345, "positions_angstrom": {"Ge": [[12.069, 10.721, 5.37], [10.655, 7.703, 2.201], [6.574, 1.214, 1.769], [5.872, 7.66, 2.388], [0.098, 11.257, 12.784], [11.769, 1.295, 14.194], [1.48, 1.9, 6.596], [8.386, 13.898, 4.125], [4.29, 3.186, 8.421], [1.092, 3.479, 3.014], [5.34, 8.591, 10.975], [11.836, 7.126, 13.909], [11.98, 1.247, 11.312], [8.506, 5.345, 3.589], [5.467, 12.37, 10.578], [12.783, 12.324, 10.729], [2.57, 10.773, 3.202], [4.062, 3.338, 0.938], [12.611, 3.206, 8.443], [7.864, 6.589, 9.218], [5.342, 0.543, 13.268], [0.81, 8.835, 5.706], [1.013, 12.387, 5.997], [4.456, 6.727, 8.122], [12.486, 8.823, 11.03], [4.421, 6.81, 14.247], [10.881, 6.377, 8.983], [6.006, 1.464, 10.077], [9.904, 10.85, 3.331], [13.37, 4.326, 0.83], [4.147, 13.938, 7.799], [10.563, 3.616, 5.925], [10.9, 1.229, 3.355]], "S": [[1.653, 14.068, 7.468], [10.052, 6.259, 0.601], [9.166, 9.344, 1.904], [10.221, 0.854, 12.617], [3.498, 6.786, 6.08], [6.537, 6.29, 7.467], [12.166, 3.39, 10.612], [8.538, 4.336, 5.839], [12.613, 8.307, 1.29], [6.296, 3.344, 1.146], [6.62, 6.712, 4.211], [3.688, 7.28, 1.938], [1.472, 6.827, 6.497], [4.246, 8.738, 9.028], [12.866, 6.939, 9.806], [12.13, 11.058, 3.174], [13.564, 1.092, 12.867], [6.823, 6.934, 11.157], [3.882, 12.03, 9.088], [8.553, 12.425, 2.497], [11.521, 3.302, 3.906], [9.829, 10.614, 5.572], [12.294, 11.93, 12.88], [12.037, 14.134, 9.647], [10.784, 8.319, 12.343], [4.212, 13.337, 12.173], [9.48, 8.011, 8.476], [3.729, 1.305, 9.645], [6.508, 2.925, 8.491], [0.649, 12.381, 10.911]], "Se": [[14.085, 5.428, 2.839], [6.746, 6.92, 0.281], [3.48, 5.084, 9.552], [8.482, 1.771, 3.138], [4.561, 10.28, 4.397], [3.407, 3.859, 3.161], [13.562, 5.639, 13.213], [5.971, 10.06, 2.535], [12.093, 5.231, 7.1], [3.569, 1.041, 0.46], [13.062, 12.553, 6.548], [11.968, 14.224, 1.75], [0.186, 8.934, 12.248], [2.083, 10.475, 6.883], [0.622, 3.002, 8.518], [1.644, 12.919, 3.808], [6.752, 10.504, 11.237], [5.061, 0.095, 3.273], [3.627, 8.342, 12.591], [7.21, 14.052, 0.069], [3.073, 11.138, 0.907], [0.569, 2.523, 0.918], [7.165, 13.804, 9.71], [6.342, 14.047, 5.261], [11.125, 1.767, 7.342], [3.394, 4.772, 13.536], [10.432, 6.827, 4.328], [0.917, 9.082, 3.368], [10.479, 14.05, 5.156], [12.856, 8.67, 6.232], [9.341, 4.839, 9.886], [3.64, 2.765, 6.19], [6.118, 2.492, 12.146], [0.278, 1.796, 4.604], [11.922, 10.519, 9.48], [11.156, 3.425, 0.594], [0.949, 12.14, 0.456]]}}, "structure_relaxed_by_dft": {"cubic_cell_side_angstrom": 14.373, "positions_angstrom": {"Ge": [[12.064, 10.704, 5.298], [10.545, 7.685, 2.265], [6.55, 1.295, 1.827], [5.877, 7.553, 2.466], [0.004, 11.324, 13.017], [12.1, 0.968, 14.209], [1.429, 1.921, 6.566], [8.436, 14.04, 4.129], [4.256, 3.256, 8.387], [1.095, 3.541, 3.003], [5.334, 8.66, 10.954], [11.756, 7.055, 14.014], [12.184, 1.212, 11.282], [8.536, 5.209, 3.666], [5.411, 12.473, 10.555], [12.964, 12.317, 10.73], [2.643, 10.784, 3.215], [4.01, 3.4, 0.891], [12.637, 3.224, 8.456], [7.92, 6.634, 9.248], [5.311, 0.615, 13.296], [0.787, 8.873, 5.724], [0.985, 12.406, 6.016], [4.496, 6.793, 8.102], [12.556, 8.823, 11.212], [4.406, 6.894, 14.262], [10.962, 6.377, 9.111], [5.976, 1.544, 10.069], [9.9, 10.916, 3.257], [13.343, 4.257, 0.835], [4.069, 14.027, 7.782], [10.599, 3.603, 5.913], [11.117, 1.284, 3.093]], "S": [[1.567, 14.116, 7.49], [10.018, 6.127, 0.714], [9.2, 9.427, 1.75], [10.48, 0.708, 12.607], [3.513, 6.794, 6.054], [6.592, 6.368, 7.474], [12.198, 3.382, 10.629], [8.548, 4.299, 5.927], [12.569, 8.188, 1.39], [6.241, 3.391, 1.052], [6.362, 6.218, 4.127], [3.676, 7.457, 1.914], [1.501, 6.836, 6.459], [4.293, 8.823, 8.978], [12.936, 6.936, 10.003], [12.144, 11.019, 3.101], [13.836, 1.126, 12.76], [6.86, 7.046, 11.167], [3.818, 12.112, 9.082], [8.541, 12.51, 2.497], [11.57, 3.54, 4.008], [9.834, 10.577, 5.49], [12.246, 12.022, 12.823], [12.325, 14.134, 9.581], [10.769, 8.34, 12.457], [4.151, 13.515, 12.098], [9.576, 8.018, 8.536], [3.696, 1.424, 9.665], [6.488, 3.021, 8.483], [0.786, 12.296, 11.134]], "Se": [[14.137, 5.498, 2.733], [6.724, 6.929, 0.288], [3.481, 5.179, 9.525], [8.451, 1.831, 3.063], [4.556, 10.157, 4.482], [3.421, 3.903, 3.142], [13.389, 5.542, 13.204], [6.256, 9.893, 2.897], [12.101, 5.279, 7.222], [3.46, 1.138, 0.338], [13.034, 12.588, 6.439], [12.435, 13.811, 1.508], [0.105, 8.96, 12.624], [2.012, 10.49, 6.967], [0.633, 3.011, 8.513], [1.84, 12.962, 3.909], [6.676, 10.615, 11.275], [5.024, 0.089, 3.261], [3.573, 8.298, 12.492], [7.119, 14.113, 0.101], [2.999, 11.199, 0.907], [0.604, 2.535, 0.919], [7.087, 13.889, 9.618], [6.334, 14.169, 5.22], [11.218, 1.753, 7.317], [3.325, 4.883, 13.56], [10.162, 7.012, 4.426], [0.841, 9.227, 3.405], [10.408, 14.176, 5.273], [12.847, 8.642, 6.173], [9.348, 4.868, 9.984], [3.619, 2.759, 6.167], [6.161, 2.541, 12.152], [0.272, 1.813, 4.553], [12.246, 10.431, 9.491], [11.264, 3.091, 0.654], [0.797, 12.211, 0.695]]}}, "run_times": ["melt and quench on a learned NEP in LAMMPS, and an anneal on PET-MAD-S 1.6, 6 runs (100 atoms): 1,139 to 1,654 s each on 4 vCPUs (AMD EPYC).", "r²SCAN+rVV10 relaxation in VASP, 6 runs (100 atoms): 539 to 1,708 s each on 16 vCPUs (AMD EPYC, Intel Xeon).", "r²SCAN response to a field in VASP, 4 runs (100 atoms): 2,239 to 3,266 s each on 16 vCPUs (AMD EPYC).", "r²SCAN+rVV10 force constants in VASP, 4 runs (100 atoms): 853 to 1,745 s each on 16 vCPUs (AMD EPYC, Intel Xeon).", "r²SCAN+rVV10 elastic constants in VASP, 6 runs (100 atoms): 886 to 1,622 s each on 16 vCPUs (AMD EPYC, Intel Xeon).", "HSE06 levels in VASP, 4 runs (100 atoms): 123 to 199 s each on 16 vCPUs (AMD EPYC, Intel Xeon).", "r²SCAN optical spectrum in VASP, 4 runs (100 atoms): 491 to 810 s each on 16 vCPUs (AMD EPYC)."]}